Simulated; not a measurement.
{"formula": "Ca2AgSi", "space_group": "P2_1/m", "property": "plasma frequency and Fermi velocity", "method": {"name": "r²SCAN", "program": "The DFT code and BoltzTraP2 26.3.1", "known_error": "In our tests on 28 metals, its plasma frequencies missed the measured ones by 13% in the median and were mostly too high, most of all in the magnets Fe and FeSn, at 1.7 and 2.6 times the measured."}, "notes": ["BoltzTraP2 interpolated the bands from 763 irreducible k-points. The sums over the Fermi surface are at 300 K, without spin–orbit coupling. The plasma frequency is Drude's, unscreened. All electrons are taken to have one mean free path λ, which isn't calculated. Correlations that make electrons heavier are left out."], "values": {"plasma_frequency_eV": 2.46, "rms_fermi_velocity_1e5_m_per_s": 3.15, "resistivity_times_mean_free_path_1e-16_ohm_m2": 28.0, "lowest_plasma_frequency_eV": 1.74, "highest_plasma_frequency_eV": 3.12, "resistivity_times_mean_free_path_along_best_axis_1e-16_ohm_m2": 18.7, "resistivity_times_mean_free_path_along_worst_axis_1e-16_ohm_m2": 47.5}, "structure": {"cell": {"a": 5.854, "b": 4.502, "c": 8.273, "beta": 110.16}, "sites": [["Ca", "2e", 0.2073, 0.25, 0.4303], ["Ca", "2e", 0.7187, 0.25, 0.9262], ["Ag", "2e", 0.6596, 0.25, 0.2768], ["Si", "2e", 0.1518, 0.25, 0.7876]], "relaxed_in": "r²SCAN", "starting_structure": "a calculated one from the Alexandria database"}, "ground_state": {"method": "r²SCAN", "program": "dft", "energy_above_hull_meV_per_atom": 60, "magnetic_order": "none"}, "notes_on_the_results": {"notes": ["The plasma frequency is 3.12 eV along b, 2.32 at 6° from a and 1.74 at 6° from the normal to the ab plane, with a root mean square of 2.46. On their own k-mesh, these sums have 0.60 states per eV and atom at the Fermi level.", "The resistivity times λ is 18.7 × 10⁻¹⁶ Ω m² along b, 30.8 at 8° from a and 47.5 at 8° from the normal to the ab plane, with a harmonic mean of 28.0."]}, "run_times": {"this_property": ["r²SCAN single point with band energies, 5 runs (8 atoms, 240 k-points): from 10 s (bands at 108 k-points) to 22 s (bands at 763 k-points) on 16 vCPUs (Intel Xeon), summing to 73 s.", "BoltzTraP2, band interpolation and Boltzmann transport, 3 runs (8 atoms): from 2 s (4 bands, 108 irreducible k-points) to 3 s (5 bands, 763 irreducible k-points) on 4 vCPUs (AMD EPYC), summing to 7 s.", "Together these used 20 vCPU-minutes."]}}